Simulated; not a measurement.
{"formula": "BaIr4In2Ge4", "space_group": "I-42m", "property": "effective masses", "method": {"name": "r²SCAN without spin–orbit coupling or phonons, as the bare bands' conductivity masses, averaged over each edge's carriers at 300 K", "program": "The DFT code and BoltzTraP2 26.3.1", "known_error": "In our tests against HSE06 with spin–orbit coupling, r²SCAN's mean masses were 8% off for the electrons of 12 semiconductors and 13% off for the holes of nine, which were mostly too light."}, "notes": ["A carrier's mass is the harmonic mean over directions.", "The distance to the next band is the least at one k-point, among the states within 0.1 eV of the edge.", "Spin–orbit coupling on its heavy atoms can change the masses markedly.", "Coordinates of k are in the reciprocal axes of the conventional cell.", "The remaining notes are on the crystal's structure and ground state.", "In an intermetallic compound, boride, carbide or silicide of a transition metal, the gap in r²SCAN can be too wide as well as too narrow."], "structure": {"cell": {"a": 7.023, "c": 8.747}, "sites": [["Ba", "2a", 0, 0, 0], ["Ir", "8i", 0.155, 0.155, 0.3953], ["In", "4c", 0, 0.5, 0], ["Ge", "8i", 0.1849, 0.1849, 0.6906]], "relaxed_in": "r²SCAN", "starting_structure": "a calculated one, made by putting other elements into a structure from the Materials Project or the Crystallography Open Database and relaxing it with the learned potential PET-OMat"}, "values": {"electron_mass_mₑ": 0.84, "electron_masses_by_direction_mₑ": {"in the ab plane": 0.59, "along c": 5.8}, "electron_density_of_states_mass_mₑ": 3.5, "effective_density_of_conduction_states_at_300_K_per_cm3": 1.6e+20, "conduction_bottom_at": "near k = (0.39, 0, 0.04)", "distance_to_the_next_conduction_band_eV": 0.16, "hole_mass_mₑ": 0.37, "hole_masses_by_direction_mₑ": {"in the ab plane": 0.5, "along c": 0.24}, "hole_density_of_states_mass_mₑ": 0.59, "effective_density_of_valence_states_at_300_K_per_cm3": 1.1e+19, "valence_top_at": "zone-boundary point k = (0.5, 0.5, 0)", "distance_to_the_next_valence_band_eV": 0.35}, "ground_state": {"method": "r²SCAN", "program": "dft", "energy_above_hull_meV_per_atom": 0, "magnetic_order": "none"}, "run_times": {"this_property": ["r²SCAN single point with band energies, 3 runs (11 atoms, 5×5×5 k-mesh): from 15 s (bands at 1 k-point) to 36 s (bands at 67 k-points) on 4 vCPUs (AMD EPYC), summing to 77 s.", "r²SCAN single point with band energies, 4 runs (11 atoms, 5×5×5 k-mesh): from 25 s (bands at 228 k-points) to 39 s (bands at 320 k-points) on 16 vCPUs, summing to 2.1 min.", "BoltzTraP2, band interpolation and Boltzmann transport (11 atoms, 4 bands, 554 irreducible k-points): 16 s on 4 vCPUs (Intel Xeon).", "Together these used 40 vCPU-minutes."]}}